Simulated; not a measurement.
{"formula": "MnNi4Au", "space_group": "F-43m", "property": "plasma frequency and Fermi velocity", "method": {"name": "r²SCAN", "program": "The DFT code and BoltzTraP2 26.3.1", "known_error": "In our tests on 28 metals, its plasma frequencies missed the measured ones by 13% in the median and were mostly too high, most of all in the magnets Fe and FeSn, at 1.7 and 2.6 times the measured."}, "notes": ["BoltzTraP2 interpolated the bands from 256 irreducible k-points. The sums over the Fermi surface are at 300 K, without spin–orbit coupling. The plasma frequency is Drude's, unscreened. All electrons are taken to have one mean free path λ, which isn't calculated. Correlations that make electrons heavier are left out.", "These are the figures of the magnetic order that is given, and can change much with that order.", "The remaining notes are on the crystal's structure and ground state.", "r²SCAN can give a metal moments that are too large, or that the real one lacks, and can choose the wrong order."], "values": {"plasma_frequency_eV": 4.77, "rms_fermi_velocity_1e5_m_per_s": 3.51, "resistivity_times_mean_free_path_1e-16_ohm_m2": 10.4, "spin_polarisation_of_current_percent": 57}, "structure": {"cell": {"a": 6.66}, "sites": [["Mn", "4a", 0, 0, 0], ["Ni", "16e", 0.6249, 0.6249, 0.6249], ["Au", "4c", 0.25, 0.25, 0.25]], "relaxed_in": "r²SCAN", "starting_structure": "a calculated one from the Alexandria database"}, "ground_state": {"method": "r²SCAN", "program": "dft", "energy_above_hull_meV_per_atom": 87, "magnetic_order": "ferromagnetic"}, "notes_on_the_results": {"notes": ["The mean plasma frequency is 4.23 eV for the majority spin and 2.20 eV for the minority spin, which add in squares. In these sums the two spins have 0.16 and 0.71 states per eV and atom, with root-mean-square velocities of 7.25 and 1.80 × 10⁵ m/s. With one relaxation time, the current's spin polarisation is 57%, in favour of the majority spin."]}, "run_times": {"this_property": ["r²SCAN single point with band energies, 2 runs (6 atoms, 11×11×11 k-mesh, spin-polarised): 20 s (bands at 45 k-points) and 25 s (bands at 104 k-points) on 4 vCPUs (AMD EPYC).", "r²SCAN single point with band energies, 3 runs (6 atoms, 11×11×11 k-mesh, spin-polarised): from 19 s to 20 s (both of those: bands at 320 k-points) on 16 vCPUs (AMD EPYC), summing to 58 s.", "BoltzTraP2, band interpolation and Boltzmann transport, 3 runs (6 atoms, 17 bands): from 28 s (104 irreducible k-points) to 34 s (256 irreducible k-points) on 4 vCPUs (AMD EPYC), summing to 96 s.", "Together these used 25 vCPU-minutes."]}}